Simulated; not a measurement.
{"formula": "BiFeSe", "space_group": "Pbca", "property": "relaxed structure and formation energy", "method": {"name": "r²SCAN", "program": "our DFT code", "known_error": "On magnetic metals in our tests, it missed measured formation enthalpies by 0.08 eV per atom and volumes by 2% on average. Its competing phases and elements may have used any of our builds. Put on one zero, their energies agreed within 0.13 meV per atom in nine of ten, but about one magnetic run in fifty ended in another state."}, "notes": ["The hull is built from a list of measured and predicted phases of these elements, in the same method. Most of those were relaxed by a learned potential and then loosely by DFT, which in a few left the potential's cell as it was.", "In our tests the cohesive energies of 22 transition metals missed by 0.4 eV per atom on average, and a compound carries its elements' errors in proportion.", "Without spin–orbit coupling, which lowers free atoms of Tl, Pb, Bi and Po, the cohesive energy is too high.", "The states at the Fermi level are averaged over about 0.1 eV.", "r²SCAN can give a metal moments that are too large, or that the real one lacks, and can choose the wrong order."], "structure": {"cell": {"a": 6.531, "b": 6.537, "c": 12.654}, "sites": [["Fe", "8c", -0.0195, 0.1865, 0.1498], ["Bi", "8c", 0.1406, 0.6833, 0.5654], ["Se", "8c", 0.1248, 0.0547, 0.3188]], "relaxed_in": "r²SCAN", "before_relaxation": {"source": "a guess, made by putting other elements into a known structure and scaling its cell", "space_group": "Pbca", "cell": {"a": 6.075, "b": 6.166, "c": 12.149}, "sites": [["Fe", "8c", 0.0033, 0.1761, 0.1266], ["Bi", "8c", 0.1311, 0.6847, 0.5654], ["Se", "8c", 0.1211, 0.0602, 0.3202]]}}, "values": {"formation_energy_eV_per_atom": -0.034, "energy_above_hull_meV_per_atom": 240, "cohesive_energy_eV_per_atom": 3.19, "band_gap_eV": 0.0, "states_at_fermi_level_per_eV_per_atom": 0.53, "unenhanced_sommerfeld_coefficient_mJ_per_K2_per_mol_of_atoms": 1.24, "density_g_per_cm3": 8.45, "volume_Å3_per_atom": 22.51, "magnetic_order": "antiferromagnetic", "kind_of_order_is_decided_in_this_method": true, "net_moment_μB_per_formula_unit": 0.0, "formation_energy_with_spin_orbit_eV_per_atom": -0.024, "band_gap_with_spin_orbit_eV": 0.0, "states_at_fermi_level_with_spin_orbit_per_eV_per_atom": 0.42, "dimensions_of_bonding": 3, "is_polar": false, "nearest_neighbours_Å": {"Fe–Se": 2.49, "Bi–Fe": 2.83}, "neighbours": {"Fe": "3 Se (1 at 2.49, 1 at 2.51 and 1 at 2.53 Å) and 3 Bi (1 at 2.83 and 2 at 2.84 Å)", "Bi": "3 Fe (1 at 2.83 and 2 at 2.84 Å), 3 Se (1 at 2.84, 1 at 3.57 and 1 at 3.58 Å) and 3 Bi (1 at 3.44 and 2 at 3.57 Å) [1 more Se at 3.82 Å]", "Se": "3 Fe (1 at 2.49, 1 at 2.51 and 1 at 2.53 Å) and 3 Bi (1 at 2.84, 1 at 3.57 and 1 at 3.58 Å)"}, "lowest_mixture_of_other_formulas": [{"formula": "FeSe", "space_group": "P4/nmm", "share_of_atoms": 0.667, "formation_energy_eV_per_atom": -0.411, "structure_is_from": "the Materials Project"}, {"formula": "Bi", "share_of_atoms": 0.333}], "energy_above_that_mixture_meV_per_atom": 240}, "notes_on_the_results": {"notes": ["DFT reaches this structure both by itself and after a learned potential has taken the relaxation's first steps. No distortion of lower symmetry was looked for, except any that an order of spins or orbitals brings, so the crystal may be unstable against one.", "The values with spin–orbit coupling rest on a further run, with no atom moved and the spins started along c. All the others leave it out. In our tests on six compounds, our DFT code and VASP differed by 0.01 eV per atom on average in the coupling's effect on the formation energy. The coupling's change in the states at the Fermi level is only rough, above all near a band's edge, since its tetrahedra aren't corrected for the bands' curvature. The states vary steeply with energy near the Fermi level, so their average can be far from the density at that level itself.", "Through its 3 Se, Fe shares an edge with 1 Bi, and corners with 6 Fe (Fe–Se–Fe 111 to 124°) and 7 Bi. Through its 3 Se, Bi shares an edge with 1 Fe, and corners with 7 Fe and 6 Bi (Bi–Se–Bi 71 to 151°).", "The formation energy is relative to rhombohedral Bi, ferromagnetic bcc Fe and trigonal Se.", "Another structure of this formula, one built by analogy with a form of FeSbSe, in space group P2_1/c, lies 26 meV per atom below the crystal. That structure has a formation energy of −0.060 eV per atom and 22.1 Å³ per atom, and is listed with 12 atoms in its primitive cell. On its own mesh of k-points, that structure's gap is zero in r²SCAN (a full calculation may find another magnetic order, and a gap that differs by about 1 eV)."]}, "run_times": {"relaxation_and_ground_state": ["The learned potential PET-OMat, first guess at the structure, which DFT may not use (24 atoms): 9 s on 4 vCPUs (Intel Xeon).", "Our DFT code, r²SCAN single point, 3 runs (24 atoms): from 29 s (64 k-points, light settings) to 49 s (18 k-points, spin-polarised) on 4 vCPUs (AMD EPYC), summing to 2.0 min.", "Our DFT code, r²SCAN single point, 41 runs (spin-polarised): from 22 s to 2.7 min (both of those: 24 atoms, 64 k-points, light settings) on 16 vCPUs, summing to 46 min.", "Our DFT code, r²SCAN relaxation, 7 runs (24 atoms, spin-polarised): from 26 s (36 k-points, 2 steps) to 4.0 min (48 k-points, 13 steps) on 16 vCPUs, summing to 10 min.", "Our DFT code, r²SCAN single point with band energies (24 atoms, 180 k-points, bands at 149 k-points, spin-polarised): 3.4 min on 16 vCPUs (AMD EPYC).", "Our DFT code, r²SCAN single point with density of states (24 atoms, 75 k-points, 600-point k-mesh for the density of states, spin-polarised): 82 s on 16 vCPUs (AMD EPYC).", "Our DFT code, r²SCAN+SOC single point with density of states (24 atoms, 75 k-points, 600-point k-mesh for the density of states): 6.0 min on 16 vCPUs (AMD EPYC).", "Together these used 18 vCPU-hours."]}}